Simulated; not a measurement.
{"formula": "ScAu4Zn6", "space_group": "P-6m2", "property": "Bader charges", "method": {"name": "r²SCAN, with Bader's analysis of the density", "program": "our DFT code", "known_error": "In our tests on over 100 crystals, our DFT code's and VASP's mean charges of an element differed by 0.01 e in the median, and by about 0.3 e at most, in perchlorates, where our DFT code's match a calculation with all the electrons."}, "notes": ["Sites are numbered by element in the order of the structure's list, and are given only where an element's atoms differ by 0.05 e or more.", "A Bader charge is not an oxidation state: in a salt it's usually smaller, and in an alloy it also counts how the atoms share the space.", "Our own script averages the atoms' charges, and gives any maximum of the density on a bond between two like atoms of a non-metal or metalloid to those atoms.", "Electrons between the atoms, as in an electride, count as an atom's unless the density has a maximum there.", "The values leave out spin–orbit coupling."], "structure": {"cell": {"a": 7.718, "c": 3.664}, "sites": [["Sc", "1a", 0, 0, 0], ["Au", "1c", "1/3", "2/3", 0], ["Au", "3k", 0.8156, 0.1844, 0.5], ["Zn", "3j", 0.5315, 0.4685, 0], ["Zn", "3k", 0.1942, 0.8058, 0.5]], "relaxed_in": "r²SCAN", "starting_structure": "a calculated one from the Alexandria database"}, "values": {"mean_charges_e": {"Sc": 1.67, "Au": -1.06, "Zn": 0.43}, "charges_of_unlike_sites_e": {"Zn1": 0.49, "Zn2": 0.37}, "mean_basin_volumes_Å3": {"Sc": 12.6, "Au": 23.8, "Zn": 13.5}}, "ground_state": {"method": "r²SCAN", "program": "our DFT code", "energy_above_hull_meV_per_atom": 71, "magnetic_order": "none"}, "run_times": {"this_property": ["Our DFT code, r²SCAN single point with Bader charges (11 atoms, 637 k-points): 90 s on 4 vCPUs (Intel Xeon)."]}}